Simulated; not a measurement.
{"formula": "Na2CoH5", "space_group": "P4/mmm", "property": "electric field gradients and quadrupole couplings", "method": {"name": "r²SCAN", "program": "dft", "known_error": "In our tests on 74 crystals, 83 quadrupole couplings of various elements lay typically 10% from the measured ones, and within 25% four times in five, though small ones can be far off."}, "notes": ["The gradients are for atoms at rest. Vzz is the tensor's principal value of largest size. A coupling is the size of eQVzz/h, for the isotope's tabulated quadrupole moment Q (Stone, IAEA, INDC(NDS)-0833, 2021). A site's number counts its element's sites in the structure's order.", "Our tests had no ²H.", "The remaining notes are on the crystal's structure and ground state.", "r²SCAN puts the magnetic metals Cr, Fe and Co too low in energy beside many of their compounds, so this crystal's energy above the hull may be too high."], "structure": {"cell": {"a": 5.086, "c": 3.163}, "sites": [["Na", "2e", 0, 0.5, 0.5], ["Co", "1a", 0, 0, 0], ["H", "1b", 0, 0, 0.5], ["H", "4j", 0.2142, 0.2142, 0]], "relaxed_in": "r²SCAN", "starting_structure": "a calculated one, made by putting other elements into a structure from the Materials Project or the Crystallography Open Database and relaxing it with the learned potential PET-OMat"}, "values": {"sites": {"Na": {"Vzz_1e21_V_per_m2": 1.67, "asymmetry": 0.51, "Vzz_axis": "at right angles to c", "isotope": "23Na", "quadrupole_coupling_size_MHz": 4.2, "highest_NQR_line_MHz": 2.19}, "Co": {"Vzz_1e21_V_per_m2": 16.0, "asymmetry": 0.0, "isotope": "59Co", "quadrupole_coupling_size_MHz": 163, "highest_NQR_line_MHz": 34.9}, "H1": {"Vzz_1e21_V_per_m2": 2.06, "asymmetry": 0.0, "isotope": "2H", "quadrupole_coupling_size_MHz": 0.142, "highest_NQR_line_MHz": 0.107}, "H2": {"Vzz_1e21_V_per_m2": 0.97, "asymmetry": 0.05, "isotope": "2H", "quadrupole_coupling_size_MHz": 0.067, "highest_NQR_line_MHz": 0.051}}}, "ground_state": {"method": "r²SCAN", "program": "dft", "energy_above_hull_meV_per_atom": 25, "magnetic_order": "none"}, "notes_on_the_results": {"notes": ["The remaining notes are on the crystal's structure and ground state.", "At its size, the gap in r²SCAN is typically 20 to 40% too narrow, by our tests, and can be under half the real one."]}, "run_times": {"this_property": ["r²SCAN single point with electric field gradients (8 atoms, 448 k-points): 6 s on 4 vCPUs (Intel Xeon)."]}}